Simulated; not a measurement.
{"formula": "LuBiSe3", "space_group": "R3m", "property": "spin–orbit splittings at the band edges", "method": {"name": "r²SCAN with spin–orbit coupling", "program": "dft", "known_error": "In our tests on 11 semiconductors with no atom heavier than tellurium, r²SCAN's split-off energies were typically 5% under the measured ones (in Carrier and Wei, arXiv:cond-mat/0403409), while its gaps are usually too narrow, and its spin splittings have had only one test against measurement (Sakano et al., arXiv:1205.3005)."}, "notes": ["The bands, and so the gap, were made self-consistent with spin–orbit coupling, with no atom moved.", "Coordinates of k are in the reciprocal axes of the conventional cell.", "The remaining notes are on the crystal's structure and ground state.", "The ground state's two gaps alone don't show whether spin–orbit coupling has inverted the bands.", "Without spin–orbit coupling, the gap in r²SCAN+rVV10 of a compound of Pb, Bi or Po can be far wider than the real one, as it is in PbTe and Bi₂Te₃.", "With spin–orbit coupling a gap in r²SCAN+rVV10 is usually too narrow, unless the bands are inverted, so it needn't be nearer the real one than the gap without."], "caution": "Some of these results are doubtful; see the notes after them.", "values": {"r²SCAN_gap_without_the_coupling_eV": 1.37, "r²SCAN_gap_with_the_coupling_eV": 0.53, "valence_top_at": "near k = (0.02, 0.03, 1.49)", "conduction_bottom_at": "near k = (0.01, 0.03, 1.49)", "valence_spin_splitting_meV": 97, "valence_spin_splitting_coefficient_α_eV_Å": 0.94, "conduction_spin_splitting_meV": 280, "conduction_spin_splitting_coefficient_α_eV_Å": 2.5}, "structure": {"cell": {"a": 4.065, "c": 29.01}, "sites": [["Lu", "3a", 0, 0, 0], ["Bi", "3a", 0, 0, 0.2016], ["Se", "3a", 0, 0, 0.3805], ["Se", "3a", 0, 0, 0.6066], ["Se", "3a", 0, 0, 0.8146]], "relaxed_in": "r²SCAN+rVV10", "starting_structure": "a guess, made by putting other elements into a structure that a learned potential had relaxed, and scaling its cell"}, "ground_state": {"method": "r²SCAN+rVV10", "program": "dft", "energy_above_hull_meV_per_atom": 37, "magnetic_order": "none"}, "notes_on_the_results": {"notes": ["In so narrow a gap the coupling may have inverted the bands, which this calculation doesn't check.", "Without the coupling, the conduction edge at the zone-boundary point k = (0, 0, 1.5) has three levels within 865 meV. With it, the second pair of levels there lies 1.54 eV higher than the first, and the third 2.23 eV higher. The closest fit to one threefold level has a split-off energy of 1.74 eV. That doesn't count as a value, since levels so far apart may be unrelated, and fit by chance.", "Without the coupling, the valence edge isn't a threefold level that lies clear of the other bands, so it gets no split-off energy.", "Spins at the valence edge: the band's two branches lie 97 meV apart. The edge lies 0.070 Å⁻¹ from the zone-boundary point k = (0, 0, 1.5), where time reversal makes them meet, and 49 meV higher than the band there. Near that point they part by 2αk, with a linear coefficient α of 0.94 eV Å across [0 0 1] and next to nothing along it. The spins circle round the point at right angles to k, in Rashba's pattern. Their component along any one axis makes up at most 50% of their squared length, with each direction of k weighted by its splitting squared. Rashba's pattern makes up 100% of the spins' squared length, with the same weights.", "Spins at the conduction edge: the band's two branches lie 278 meV apart. The edge lies 0.063 Å⁻¹ from the zone-boundary point k = (0, 0, 1.5), where time reversal makes them meet, and 83 meV lower than the band there. Near that point they part by 2αk, with a linear coefficient α of 2.46 eV Å across [0 0 1] and next to nothing along it. The spins circle round the point at right angles to k, in Rashba's pattern. Their component along any one axis makes up at most 50% of their squared length, with each direction of k weighted by its splitting squared. Rashba's pattern makes up 100% of the spins' squared length, with the same weights."]}, "run_times": {"this_property": ["r²SCAN single point, 2 runs (5 atoms): 9 s (100 k-points) and 15 s (338 k-points) on 4 vCPUs (Intel Xeon).", "r²SCAN single point with band energies, 2 runs (5 atoms, 100 k-points): 11 s (bands at 22 k-points) and 15 s (bands at 59 k-points) on 4 vCPUs (Intel Xeon).", "r²SCAN+SOC single point with band energies (5 atoms, 100 k-points, with a search for the band edges over many further k-points): 21 s on 16 vCPUs (Intel Xeon).", "Together these used 8.9 vCPU-minutes."]}}